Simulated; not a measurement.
{"formula": "Ni3(BO3)2", "space_group": "Pnnm", "property": "the electronic and static permittivities, Born charges and optical vibrations at Γ", "method": {"name": "the dielectric response, starting from the crystal as relaxed in RPBE", "program": "our DFT code", "run_in": "RPBE", "as_run": ["Our DFT code calculated the response to a field and the vibrations at Γ by perturbation theory in RPBE, for the relaxed crystal, in its magnetic order and averaged over that order's domains."], "by_quantity": ["birefringence: RPBE, of the electrons alone, at long wavelengths; in size", "refractive index: RPBE, of the electrons alone, at long wavelengths"], "in_general": "Perturbation theory gives the electronic permittivity and, except in most magnets, the Born charges. Where it can't take the ground state's functional, another stands in. Harmonic vibrations give the ions' part. Against measurements, r²SCAN's electronic permittivity was typically 5% off (HSE06's 2%), at worst 31% high or 66% low, and the top frequency 3%. Across 120 crystals, r²SCAN's static permittivity was typically 4% off below 20, and 21% above. Our DFT code gives the electrons' response and force constants. A repeat uses VASP. Our own scripts take slopes where runs give only forces or Berry phases, impose symmetry and sum rules, find the modes, and apply Gonze and Lee's formulas.", "caveats": ["In our tests r²SCAN's ε∞ was 7% above measurement in GaAs, but 29% in Cu₂O, whose band edge has d states."]}, "notes": ["Our DFT code calculated the response to a field and the vibrations at Γ by perturbation theory in RPBE, for the relaxed crystal, in its magnetic order and averaged over that order's domains."], "caution": "Some of these results are doubtful; see the notes after them.", "structure": {"cell": {"a": 4.517, "b": 5.554, "c": 8.459}, "sites": [["Ni", "2a", 0, 0, 0], ["Ni", "4f", 0, 0.5, 0.1837], ["B", "4g", 0.4601, 0.2514, 0], ["O", "4g", 0.2452, 0.6775, 0], ["O", "8h", 0.199, 0.7006, 0.3606]], "relaxed_in": "RPBE", "starting_structure": "a measured one from the Crystallography Open Database"}, "values": {"electronic_permittivity": 6.01, "static_permittivity": 10.6, "refractive_index": 2.451, "birefringence": 0.119, "lowest_optical_vibration_at_Γ_in_cm⁻¹": 115, "highest_vibration_at_Γ_without_the_longitudinal_shift_in_cm⁻¹": 1199, "highest_vibration_at_Γ_with_the_longitudinal_shift_in_cm⁻¹": 1283}, "notes_on_the_results": {"notes": ["Electronic permittivity ε∞, with the ions held: 6.40 along a, 5.82 along b and 5.81 along c, with a mean of 6.01. Well below the gap and above the vibrations, the mean gives a refractive index of 2.451, and the birefringence is 0.119. In RPBE, whose gaps are usually too narrow, the least direct gap is only 1.17 eV, so the index and the figures that follow from it may be too large. In our tests r²SCAN's ε∞ was 7% above measurement in GaAs, but 29% in Cu₂O, whose band edge has d states.", "Born charges in e, as means over directions: Ni1 +1.91 (principal values +1.15, +1.99 and +2.58), Ni2 +2.18 (principal values +1.90, +2.23 and +2.41), B +2.27 (principal values +0.98, +2.23 and +3.59), O1 −1.91 (principal values −2.85, −1.65 and −1.24), O2 −1.74 (principal values −2.17, −1.62 and −1.44).", "Static permittivity, with the ions free and the cell held: 11.4 along a, 11.0 along b and 9.33 along c, with a mean of 10.6. Of the 4.59 that the ions add to the mean, 0.87 comes from the vibration at 294 cm⁻¹ (kinetic energy 54% O and 37% Ni), 0.61 from that at 271 cm⁻¹ (46% O, 43% Ni and 12% B) and 0.54 from that at 297 cm⁻¹ (58% Ni and 36% O). The lowest vibration that adds 0.1 or more is at 171 cm⁻¹ (98% Ni), and adds 0.11. The polar vibrations' mean frequency, weighted by what each adds and taken over inverse squares, is 297 cm⁻¹.", "Optical vibrations at Γ, without the longitudinal shift, run from 115 to 1199 cm⁻¹, and number 63. The lowest one's kinetic energy is 56% Ni and 37% O, and the highest one's 74% B and 26% O. With the field that a long polar wave brings, the highest frequency in any direction is 1283 cm⁻¹."], "on_the_method": {"caveats": ["In RPBE, whose gaps are usually too narrow, the least direct gap is only 1.17 eV, so the index and the figures that follow from it may be too large."]}}, "run_times": {"this_calculation": ["Our DFT code, RPBE DFPT Γ-point phonons, permittivity and Born charges with their ground state (44 atoms, 60 k-points, 144-point k-mesh for the field's response in a reduced basis, spin-polarised): 2.4 h on 32 vCPUs (AMD EPYC)."]}}